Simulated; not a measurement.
{"formula": "La8Po3O8Se", "space_group": "P4/mmm", "property": "Bader charges", "method": {"name": "r²SCAN, with Bader's analysis of the density", "program": "our DFT code", "known_error": "In our tests on over 100 crystals, our DFT code's and VASP's mean charges of an element differed by 0.01 e in the median, and by about 0.3 e at most, in perchlorates, where our DFT code's match a calculation with all the electrons."}, "notes": ["Sites are numbered by element in the order of the structure's list, and are given only where an element's atoms differ by 0.05 e or more.", "A Bader charge is not an oxidation state: in a salt it's usually smaller, and in an alloy it also counts how the atoms share the space.", "Our own script averages the atoms' charges, and gives any maximum of the density on a bond between two like atoms of a non-metal or metalloid to those atoms.", "The values leave out spin–orbit coupling.", "The remaining notes are on the crystal's structure and ground state.", "Nearly all the compounds of Po from which the hull is built are copies of like elements' compounds, so a missing competing phase is likelier than usual.", "Without spin–orbit coupling, the gap in r²SCAN of a compound of Pb, Bi or Po can be far wider than the real one, as it is in PbTe and Bi₂Te₃.", "With spin–orbit coupling a gap in r²SCAN is usually too narrow, so it needn't be nearer the real one than the gap without."], "structure": {"cell": {"a": 4.134, "c": 26.407}, "sites": [["La", "2g", 0, 0, 0.1723], ["La", "2g", 0, 0, 0.3358], ["La", "2h", 0.5, 0.5, 0.0818], ["La", "2h", 0.5, 0.5, 0.4262], ["Po", "1a", 0, 0, 0], ["Po", "2h", 0.5, 0.5, 0.254], ["O", "4i", 0, 0.5, 0.127], ["O", "4i", 0, 0.5, 0.381], ["Se", "1b", 0, 0, 0.5]], "relaxed_in": "r²SCAN", "starting_structure": "a guess, made by putting other elements into another crystal's structure, with its cell estimated from like compounds, by learned potentials and a fit to DFT's volumes"}, "values": {"mean_charges_e": {"La": 2.01, "Po": -1.27, "O": -1.36, "Se": -1.4}, "charges_of_unlike_sites_e": {"La1": 1.99, "La2": 2.0, "La3": 1.99, "La4": 2.05}, "mean_basin_volumes_Å3": {"La": 20.6, "Po": 45.7, "O": 13.9, "Se": 38.4}}, "ground_state": {"method": "r²SCAN", "program": "our DFT code", "energy_above_hull_meV_per_atom": 6, "magnetic_order": "none"}, "run_times": {"this_property": ["Our DFT code, r²SCAN single point with Bader charges (20 atoms, 98 k-points): 88 s on 4 vCPUs (Intel Xeon)."]}}